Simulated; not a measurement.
{"step": "SiClF3* → SiF3* + Cl*", "face": "MnP-type RhSi(011)", "about": "Part of a network of reactions for the thermal atomic layer deposition of RhSi on itself. The slab was cut from the crystal at rev-vdW-DF2's lattice (a = 5.570, b = 3.107, c = 6.393 Å), and is 7.0 Å thick, with its lowest 50% of atoms held and Si outermost. In rev-vdW-DF2 it had the lowest surface energy of 38 endings of 9 low-index faces that aren't polar, each in its smallest cell, at chemical potentials midway between those of the film's equilibria with its two neighbouring solids. In rev-vdW-DF2's tests of this slab with Cl, CO and an adatom, a finer k-mesh than the energies' moved an energy of adsorption by up to 0.02 eV (1.2%), and more held layers by 0.05 eV (3.8%), where the percentages are of those energies' mean size. The film is taken to be this form of the crystal, though it may grow in another, or be amorphous.", "method": "Plane-wave PAW DFT in our DFT code. rev-vdW-DF2 made the structures and vibrations, from starts that learned potentials proposed, and r²SCAN+rVV10, optB88-vdW and RPBE are single points on those structures. optB88-vdW is close kin to rev-vdW-DF2, so their agreement shows little, and RPBE has no dispersion, so it binds large fragments too weakly. A star marks what is adsorbed. Each fragment is alone in its cell on a clean face, where a film that grows is crowded and rough. Energies are electronic, with no zero-point energy unless they say so. The slab is Rh48Si48, with its lowest 48 atoms held, in a cell of 1.58 nm² by 25 Å, with a dipole correction. Its k-mesh is 2×2 shifted for structures and 2×2 shifted for energies, which are extrapolated from a Gaussian smearing of 0.2 eV. Each energy had a search for lower electronic states. rev-vdW-DF2's also tested for a magnet, and the other methods have spin only where it found one. Wavenumbers are with the slab held still, so by the reduced mass the stretch of a bond to one of its atoms is too low, by up to about half where that atom is much the lighter. Reactants and products are each at their lowest found, and apart, from runs that aren't among those timed here. For a metal complex that any cycle doses, a whole silane, H2, O2, O3 and N2O, that is only among the forms in which it lands from the gas. Free molecules and solids were relaxed in rev-vdW-DF2 too, in cells and meshes of their own, and each method has one cutoff for them and the slab. Atoms count as bonded within 1.22 times the sum of their covalent radii plus 0.1 Å, and hollows of different stacking aren't told apart.", "search": "The learned potential PET-MAD began 18 scans and 40 guesses with the bonds half made, and refined the lowest, which it also tried at 24 other places. Another learned potential climbed from 32 copies of the lowest tops. DFT tried 2 of the lowest paths, and a lower one may exist. Moves between sites and conformers are taken to be faster than the step. One calculator jumped between all these structures, which is the likely cause of any warning on its trajectory's energy.", "known_errors": ["Against 15 barriers of small molecules on Ru, Rh, Ir and NiAl, derived from measurements (three are those of functionals that match molecular beams, one of them RPBE), the mean absolute error was 0.41 eV (46% of the mean size) in rev-vdW-DF2, 0.50 (55%) in r²SCAN+rVV10, 0.35 (39%) in optB88-vdW and 0.16 (18%) in RPBE. On average rev-vdW-DF2 put the 7 from the gas 0.56 eV (77%) too low, the 5 splittings on the surface 0.29 eV (31%) too low and the 3 recombinations 0.28 eV (22%) too high. In rev-vdW-DF2, 29 differences between them of over 0.2 eV (0.87 on average) were 58% off, and 86% had the right sign. So rev-vdW-DF2 missed our pass mark (0.2 eV and 25%, with differences under 50% off and 85% right in sign). RPBE met it. Trends between faces are barely tested. No measured case had a halogen, a precursor or a large ligand, or was on Mo or a silicide.", "A random 162 steps were searched again on PET-MAD alone, about three times as hard and from another seed. In rev-vdW-DF2 its top was over 0.1 eV lower (about 14% of a typical barrier) in 24, and that much higher in 11. Only 10 of the lower ones were converged saddles that lead to the products, and those were at most 0.5 eV lower.", "As a test of the program alone, VASP made r²SCAN+rVV10 single points on the same structures for 1099 steps of smaller fragments without spin. Its barriers differed from our DFT code's by a mean 0.004 eV (0.6% of their mean size), and by at most 0.03."], "outcome": "The top is a saddle that was converged on DFT's forces, with a negative curvature along its mode. DFT relaxations from its two sides gave the structures before and after it. Those could stop at 0.05 eV/Å, so either may be a shelf and no true minimum.", "top_above_the_reactants_eV": {"rev-vdW-DF2": 0.68, "r²SCAN+rVV10": 0.71, "optB88-vdW": 0.73, "RPBE": 1.0, "range": "0.32 eV, 41% of their mean size (0.05 eV without RPBE)"}, "top_above_the_free_molecule_eV": {"rev-vdW-DF2": 0.38, "r²SCAN+rVV10": 0.34, "optB88-vdW": 0.33, "RPBE": 1.16, "range": "0.83 eV, 150% of their mean size (0.05 eV without RPBE)", "signs": "agree"}, "reaction_energy_eV": {"rev-vdW-DF2": -1.22, "r²SCAN+rVV10": -1.3, "optB88-vdW": -1.19, "RPBE": -0.91, "range": "0.39 eV, 34% of their mean size (0.11 eV without RPBE)", "signs": "agree"}, "rates": {"about": "By transition-state theory, at kT/h over the highest in free energy of the top and the two sides, with no tunnelling, diffusion or count of equivalent paths. Where two fragments meet, a constant is per site, and is to be multiplied by both coverages. The adsorbate's atoms vibrate harmonically on a rigid slab, with imaginary modes and those under 50 cm⁻¹ raised to that, which understates the entropy of what is loosely bound.", "°C": [200, 300, 400], "forward": {"rev-vdW-DF2_zero_point_change_to_the_top_eV": -0.03, "rev-vdW-DF2_prefactor_over_the_top_at_300_°C_per_s": "9.6e+11", "log10_rate_constant_per_s": {"rev-vdW-DF2": [5.0, 6.3, 7.1], "r²SCAN+rVV10": [4.7, 6.0, 6.9], "optB88-vdW": [4.5, 5.8, 6.8], "RPBE": [1.6, 3.5, 4.7], "range": [3.4, 2.8, 2.4], "range_without_RPBE": [0.5, 0.5, 0.3]}}, "backward": {"rev-vdW-DF2_zero_point_change_to_the_top_eV": -0.01, "rev-vdW-DF2_prefactor_over_the_top_at_300_°C_per_s": "3.2e+12", "log10_rate_constant_per_s": {"rev-vdW-DF2": [-7.7, -4.2, -1.7], "r²SCAN+rVV10": [-8.9, -5.2, -2.5], "optB88-vdW": [-7.9, -4.3, -1.8], "RPBE": [-7.8, -4.3, -1.8], "range": [1.2, 1.0, 0.8], "range_without_RPBE": [1.2, 1.0, 0.8]}}, "from_the_gas": {"about": "Of an ideal gas that is trapped at every collision, and then either leaves or takes this step, on 15 sites a nm².", "collisions_per_site_and_s_at_10_Pa": [7400.0, 6700.0, 6200.0], "log10_chance_per_collision": {"rev-vdW-DF2": [-8.0, -7.1, -6.4], "r²SCAN+rVV10": [-7.5, -6.7, -6.1], "optB88-vdW": [-7.4, -6.7, -6.1], "RPBE": [-16.3, -14.0, -12.3], "range": [8.9, 7.3, 6.2], "range_without_RPBE": [0.6, 0.4, 0.3]}}}, "in_rev-vdW-DF2": {"apart": {"SiClF3*": "no bond to the slab", "Cl*": "Cl to 1 Si", "SiF3*": "Si to 2 Rh"}, "along_the_path": {"before": {"eV_against_the_top_on_the_structures_mesh": -0.64, "parting_Si2–Cl5_Å": 2.02, "bonded": "no bond to the slab"}, "top": {"eV_against_the_top_on_the_structures_mesh": 0.0, "parting_Si2–Cl5_Å": 2.21, "bonded": "Si to 1 Rh; Cl to 1 Si"}, "after": {"eV_against_the_top_on_the_structures_mesh": -1.84, "parting_Si2–Cl5_Å": 3.63, "bonded": "Si to 2 Rh; Cl to 1 Si"}}, "at_the_top": {"bonds_to_the_slab_Å": {"Si2–Rh(s)": [3.02], "Cl5–Si(s)": [2.41]}, "own_bonds_Å": {"F1–Si2": 1.61, "Si2–F3": 1.61, "Si2–F4": 1.6, "Si2–Cl5": 2.21}, "bader_charge_e": -0.34, "bader_charges_e": {"F1": -0.84, "Si2": 2.94, "F3": -0.87, "F4": -0.87, "Cl5": -0.69}, "work_function_eV": {"clean": 4.84, "with_it": 5.13}, "d_band_centre_of_the_bonded_atoms_when_clean_eV": -2.06, "largest_move_of_a_slab_atom_Å": 0.14, "wavenumbers_cm-1": "108i 20 44 54 70 101 160 194 259 288 367 418 740 823 905", "structure_Å": "F1 0.00 0.00 3.95; Si2 0.01 -0.09 2.34; F3 -1.08 -1.26 2.21; F4 -0.39 1.42 2.00; Cl5 2.19 -0.44 2.44; Rh(s) 0.14 -0.52 -0.65; Si(s) 2.39 -0.17 0.05"}}, "notes": ["SiClF3* is taken as it lands from the gas, with no full bond from its Si to the slab. A form with one may be much lower, and may be the one in which it lands on another face.", "In RPBE the reactant lies above the free molecule at this structure, so that method's rates here mean little."], "run_times": ["a search for a fragment's poses with the learned potential PET-MAD (101 atoms): 452 s on 16 vCPUs (AMD EPYC).", "a search for a step's saddles with the learned potential PET-MAD (101 atoms): 2,834 s on 16 vCPUs (Intel Xeon).", "rev-vdW-DF2 search for a saddle and its ends in our DFT code, with the learned potential PET-MAD choosing the steps, 2 runs (101 atoms): 763 to 821 s each on 16 vCPUs (AMD EPYC, Intel Xeon).", "rev-vdW-DF2 relaxation of a slab in our DFT code (96 atoms): 34 s on 16 vCPUs (AMD EPYC).", "rev-vdW-DF2 single point on a slab in our DFT code, with a search for lower electronic states, 3 runs (96 to 101 atoms): 30 to 279 s each on 16 vCPUs (AMD EPYC).", "r²SCAN+rVV10 single point on a slab in our DFT code, with a search for lower electronic states, 2 runs (96 to 101 atoms): 138 to 691 s each on 16 vCPUs (AMD EPYC, Intel Xeon).", "optB88-vdW single point on a slab in our DFT code, with a search for lower electronic states, 2 runs (96 to 101 atoms): 26 to 41 s each on 16 vCPUs (AMD EPYC).", "RPBE single point on a slab in our DFT code, with a search for lower electronic states, 2 runs (96 to 101 atoms): 19 to 37 s each on 16 vCPUs (AMD EPYC).", "searches for saddles and their ends with a learned potential, and not DFT (101 atoms): 32 s on one shared H100.", "rev-vdW-DF2 force constants of an adsorbate by finite differences in our DFT code (101 atoms): 638 s on 16 vCPUs (AMD EPYC)."]}